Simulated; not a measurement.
{"formula": "Pd3Si", "space_group": "Pnma", "property": "relaxed structure and formation energy", "method": {"name": "r²SCAN", "program": "dft", "known_error": "On alloys and other crystals with few anions or none in our tests, it missed measured formation enthalpies by 0.05 eV per atom and volumes by 1.5% on average."}, "notes": ["The hull is built from a list of measured and predicted phases of these elements, in the same method. Most of those were relaxed by a learned potential and then loosely by DFT, which in a few left the potential's cell as it was.", "In our tests the cohesive energies of 22 transition metals missed by 0.4 eV per atom on average, and a compound carries its elements' errors in proportion.", "The states at the Fermi level are averaged over about 0.1 eV.", "A label such as Pd1 counts that element's sites, in the structure's order.", "The formation energy is relative to fcc Pd (ferromagnetic in r²SCAN, unlike the real metal; the moments lower it by about 10 meV per atom) and diamond Si."], "caution": "Some of these results are doubtful; see the notes after them.", "structure": {"cell": {"a": 5.83, "b": 7.548, "c": 5.276}, "sites": [["Pd", "4c", 0.0056, 0.25, 0.0973], ["Pd", "8d", 0.1777, 0.0525, 0.6758], ["Si", "4c", 0.393, 0.25, 0.9692]], "relaxed_in": "r²SCAN", "before_relaxation": {"source": "a calculated one from the Materials Project", "space_group": "Pnma", "cell": {"a": 5.823, "b": 7.556, "c": 5.292}, "sites": [["Pd", "4c", 0.0054, 0.25, 0.0965], ["Pd", "8d", 0.1783, 0.0521, 0.6769], ["Si", "4c", 0.394, 0.25, 0.9701]]}}, "values": {"formation_energy_eV_per_atom": -0.608, "energy_above_hull_meV_per_atom": 0, "cohesive_energy_eV_per_atom": 4.85, "band_gap_eV": 0.0, "states_at_fermi_level_per_eV_per_atom": 0.2, "unenhanced_sommerfeld_coefficient_mJ_per_K2_per_mol_of_atoms": 0.48, "density_g_per_cm3": 9.94, "volume_Å3_per_atom": 14.51, "magnetic_order": "none", "dimensions_of_bonding": 3, "is_polar": false, "nearest_neighbours_Å": {"Pd–Si": 2.36}, "neighbours": {"Pd1": "2 Si at 2.36 and 2.38 Å (123° apart) and 8 Pd at 2.79 to 2.96 Å", "Pd2": "3 Si (1 at 2.36, 1 at 2.49 and 1 at 2.56 Å) and 10 Pd at 2.79 to 3.02 Å", "Si": "8 Pd at 2.36 to 2.56 Å"}, "shortest_distances_of_other_pairs_Å": {"Si–Si": 3.72}, "lowest_mixture_of_other_formulas": [{"formula": "Pd9Si2", "space_group": "Pnma", "share_of_atoms": 0.55, "formation_energy_eV_per_atom": -0.451, "structure_is_from": "the Materials Project"}, {"formula": "Pd2Si", "space_group": "P-62m", "share_of_atoms": 0.45, "formation_energy_eV_per_atom": -0.683, "structure_is_from": "the Materials Project"}], "energy_above_that_mixture_meV_per_atom": -52}, "measured": ["Measured: density 10.118 g/cm³ (X-ray).", "Measured: density 10.12 g/cm³ (Fe3C type).", "Measured: density 10.12 g/cm³ (cementite (D011), calculated from X-ray cell).", "Measured: formation enthalpy -252.3 kJ/mol, or -0.65373 eV/atom.", "Measured: formation enthalpy -252.3 kJ/mol.", "Measured: formation enthalpy -253 kJ/mol (298 K)."], "notes_on_the_results": {"notes": ["DFT reaches this structure both by itself and after a learned potential has taken the relaxation's first steps. No distortion of lower symmetry was looked for, except any that an order of spins or orbitals brings, so the crystal may be unstable against one.", "Learned potentials relaxed some other structures of this formula and put them higher, and DFT didn't calculate them, so one may still be lower.", "No lower state came from starting with parallel spins.", "Its electrons could fill whole bands, but these overlap the next by at least 0.71 eV."]}, "run_times": {"relaxation_and_ground_state": ["r²SCAN single point, 3 runs (16 atoms): from 24 s (144 k-points, light settings) to 30 s (54 k-points, spin-polarised) on 4 vCPUs, summing to 84 s.", "r²SCAN single point, 3 runs (16 atoms): from 21 s (420 k-points) to 43 s (144 k-points, spin-polarised, light settings) on 16 vCPUs, summing to 85 s.", "r²SCAN relaxation, 3 runs (16 atoms): from 10 s (72 k-points, 3 steps) to 88 s (180 k-points, 10 steps) on 16 vCPUs (AMD EPYC), summing to 1.9 min.", "r²SCAN single point with band energies (16 atoms, 200 k-points, bands at 180 k-points): 30 s on 16 vCPUs (Intel Xeon).", "Together these used 66 vCPU-minutes."]}}